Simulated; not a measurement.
{"formula": "BaLaAlS4", "space_group": "P2_1/m", "property": "effective masses", "method": {"name": "r²SCAN+rVV10 without spin–orbit coupling or phonons, as the bare bands' conductivity masses, averaged over each edge's carriers at 300 K", "program": "The DFT code and BoltzTraP2 26.3.1", "known_error": "In our tests against HSE06 with spin–orbit coupling, r²SCAN's mean masses were 8% off for the electrons of 12 semiconductors and 13% off for the holes of nine, which were mostly too light."}, "notes": ["A carrier's mass is the harmonic mean over directions.", "The distance to the next band is the least at one k-point, among the states within 0.1 eV of the edge.", "Coordinates of k are in the reciprocal axes of the conventional cell.", "The remaining notes are on the crystal's structure and ground state.", "The gap in r²SCAN+rVV10 is typically 20 to 30% too narrow, by our tests."], "values": {"electron_mass_mₑ": 0.72, "electron_masses_by_direction_mₑ": {"at 17° from c": 0.54, "along b": 0.74, "at 17° from the normal to the bc plane": 1.0}, "electron_density_of_states_mass_mₑ": 0.74, "effective_density_of_conduction_states_at_300_K_per_cm3": 1.6e+19, "conduction_bottom_at": "zone-boundary point k = (0.5, 0, 0)", "distance_to_the_next_conduction_band_eV": 0.94, "hole_mass_mₑ": 0.75, "hole_masses_by_direction_mₑ": {"along b": 0.28, "at 7° from a": 3.0, "at 7° from the normal to the ab plane": 9.6}, "hole_density_of_states_mass_mₑ": 1.7, "effective_density_of_valence_states_at_300_K_per_cm3": 5.5e+19, "valence_top_at": "Γ", "distance_to_the_next_valence_band_eV": 0.29}, "structure": {"cell": {"a": 6.647, "b": 6.658, "c": 8.527, "beta": 108.08}, "sites": [["Ba", "2e", 0.2322, 0.25, 0.4328], ["La", "2e", 0.2743, 0.25, 0.9473], ["Al", "2e", 0.7232, 0.25, 0.8118], ["S", "2e", 0.9183, 0.25, 0.6417], ["S", "2e", 0.918, 0.25, 0.0764], ["S", "4f", 0.5046, 0.0058, 0.2352]], "relaxed_in": "r²SCAN+rVV10", "starting_structure": "a calculated one from the Alexandria database"}, "ground_state": {"method": "r²SCAN+rVV10", "program": "dft", "energy_above_hull_meV_per_atom": 1, "magnetic_order": "none"}, "run_times": {"this_property": ["r²SCAN+rVV10 single point with band energies, 6 runs (14 atoms, 24 k-points): from 10 s (bands at 53 k-points) to 25 s (bands at 320 k-points) on 16 vCPUs (AMD EPYC), summing to 1.7 min.", "BoltzTraP2, band interpolation and Boltzmann transport (14 atoms, 3 bands, 736 irreducible k-points): 32 s on 4 vCPUs (AMD EPYC).", "Together these used 29 vCPU-minutes."]}}